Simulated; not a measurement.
{"film": "amorphous InGaZnO₄ (cooled at 270 K/ps)", "defect": "one H in an oxygen vacancy", "method": "Plane-wave PAW DFT in VASP 6.6.1, with the potentials In_d, Ga_d_GW, Zn, O and H, at 450 eV, in a periodic amorphous cell of about 72 metal atoms, made self-consistent at the one k-point (¼, ¼, ¼). Each run begins with a rough one in PBEsol, which in a charged cell gives a BRMIX warning, as it starts from neutral atoms. Every run is a single point at a structure that r²SCAN relaxed in our DFT code, in a cell that a learned potential had quenched. A defect's structure is a minimum from a search about one site. It needn't be the lowest there, nor its charge the stable one. The cell has one defect for about 100 O, and a uniform background cancels any charge. Its O are matched to the perfect film's by the least movement, which also names any vacant site, and a distance from the defect is from the nearest of that site and its H. r²SCAN and LAK are meta-GGAs, and HSE06 is a screened hybrid. A quadrupole coupling, as NMR sees it, is C_Q = eQV_zz/h, where V_zz is the largest principal value in size of the electric field gradient at the nucleus, with the atoms at rest and no spin. η is that tensor's asymmetry, from 0 to 1, and near 1 the sign of C_Q means little. Q is 2.85783 for ²H, −25.58 for ¹⁷O, 772 for ¹¹⁵In, 107 for ⁷¹Ga and 122 for ⁶⁷Zn, in mb (Pyykkö, Mol. Phys. 116, 1328, 2018), the last good to 8%. The cores are frozen, so their polarisation is left out. The atoms described are any H, any hydroxyl's O, the nearest metal to any H on metal and, where electrons are trapped, the nearby metal or pair of metals whose spheres gain most s electrons in r²SCAN. Beside an H, those must also match the metals that hold the electrons in our DFT code. If that leaves no O or no metal, the most changed one is added, which is that within 4 Å whose 1s level the defect moves most, up or down. In, Ga and Zn count as bonded to O within 2.65, 2.35 and 2.5 Å, and to H within 2.45, 2.2 and 2.25, and H to O within 1.3.", "film's_making": "The film is modelled by 8 cubic, periodic and stoichiometric cells of 168 atoms, with no surface and no hydrogen of their own. A learned potential cooled each from a melt, at 270 K/ps from 1,900 to 700 K, at no pressure. r²SCAN relaxed the cells to zero pressure, though a cube keeps a shear stress of about 1 GPa, and aged them: it put a vacancy (neutral, and +2) or a proton at each O, or a hydride beside each metal atom, relaxed, undid that and relaxed again, and kept any form that was over 0.04 eV lower with no O–O or metal–metal bond. A wider search can still find lower ones. A sputtered or ALD film isn't made so, and its structure may differ.", "known_errors": "Against PySCF's r²SCAN with all electrons in 11 small molecules, the gradients at In, Ga and Zn were on average 10 to 12% too small with the usual potentials, and 2 to 4% with semicore ones, which free the next s and p shells. With either they were about 4% too small at O, and 3% too large at H. In four cells of amorphous InGaZnO₄, semicore potentials raised In's by 10%, Ga's by 9% and Zn's by 4%. No value here is corrected for that. In five defects' cells with the usual potentials, a cutoff of 600 eV or four k-points moved an element's in r²SCAN by under 1% on average. No larger cell was tried, and no second code has repeated a film.", "lab_check": "Against seven measured couplings of Zn, Ga and O in crystalline oxides and hydroxides, r²SCAN's median miss was 20%, which misses our bar of 15%, LAK's 20% and HSE06's 18%. r²SCAN's were 20 to 26% too small at three Ga, 43% at the one Zn, and up to 17% too large at three O. With semicore potentials, which we tried afterwards, its median miss was 18%. We found none at In or H, or in a film.", "series": "Quadrupole couplings: single H atoms in oxygen vacancies in amorphous InGaZnO₄ (cooled at 270 K/ps)", "cell": {"name": "cell 6, site 80", "atoms_with_no_defect": "In24 Ga24 Zn24 O96", "side_Å": 12.91, "film's_density_g/cm³": 5.75}, "charge": "−1", "hydrogen_is": "H on metal", "metals_about_the_vacant_site_in_the_perfect_film": "In2Zn", "atoms_within_4_Å_of_the_defect_or_described_below,_by_their_numbers_in_this_cell,_xyz_in_Å": "the vacant site: 0.19 -0.08 -0.11; H 167: 0.00 0.00 0.00; In 11: -0.06 1.87 0.08; In 2: 1.05 -1.74 0.39; In 5: -0.64 -0.41 -2.54; O 119: -1.36 1.50 -1.66; O 156: 1.42 1.60 1.61; O 140: 0.52 -2.07 -2.10; O 87: -2.26 -1.26 -1.37; O 77: 0.76 -1.19 2.60; O 86: 0.98 0.88 -2.93; O 107: -0.48 -3.13 0.27; Ga 42: 0.76 0.60 3.00; O 159: 3.28 0.95 -0.69; Ga 45: 2.22 1.81 -1.97; O 155: 1.37 3.05 -0.97; Zn 70: -3.15 0.46 -1.36; Zn 48: -2.04 -2.68 1.19; O 164: -1.14 3.34 0.94; Ga 31: 3.21 1.65 1.08; O 132: -0.92 1.35 3.33; O 129: -2.44 -1.43 2.49; In 18: 3.82 -1.19 0.26; O 89: -3.79 1.17 0.28", "about_this_form": ["Its H is bonded as at charge +1, and metals nearby trap the two further electrons. Except in Ga-rich films with no In, such forms nearly always lie over their site's form at +1 in HSE06, even with the Fermi level at the conduction edge.", "The film doesn't go back once this defect is undone, so its changes include a lasting rearrangement."], "nuclei": [{"nucleus": "²H of atom 167", "is": "an H on metal", "neighbours_(and_how_many_O_each_metal_has)": "In at 1.88 Å (4 O), In at 2.07 Å (3 O); nearest O at 2.62 and 2.68 Å", "C_Q_MHz": {"r²SCAN": 0.052, "LAK": 0.054, "HSE06": 0.054}, "η": {"r²SCAN": 0.22, "LAK": 0.23, "HSE06": 0.2}}, {"nucleus": "¹⁷O of atom 77", "is": "the most changed O within 4 Å", "neighbours_(and_how_many_O_each_metal_has)": "Ga at 1.83 Å (4 O), Ga at 1.85 Å (4 O), In at 2.30 Å (3 O)", "from_the_defect_Å": 2.96, "in_the_perfect_film": "Ga at 1.82 Å (4 O), Ga at 1.85 Å (5 O)", "moved_from_there_Å": 0.08, "in_the_perfect_film_in_r²SCAN": {"C_Q_MHz": 4.62, "η": 1.0}, "C_Q_MHz": {"r²SCAN": 5.49, "LAK": 5.13, "HSE06": 5.73}, "η": {"r²SCAN": 0.68, "LAK": 0.72, "HSE06": 0.67}}, {"nucleus": "¹¹⁵In of atom 11", "is": "the nearest metal to an H on metal", "neighbours": "O at 2.01, 2.13, 2.15 and 2.20 Å; H at 1.88 Å; nearest metal Ga at 3.07 Å", "from_the_defect_Å": 1.88, "in_the_perfect_film": "O at 2.02, 2.06, 2.13, 2.17 and 2.23 Å; nearest metal Ga at 3.05 Å", "moved_from_there_Å": 0.11, "in_the_perfect_film_in_r²SCAN": {"C_Q_MHz": -283, "η": 0.44}, "C_Q_MHz": {"r²SCAN": -221, "LAK": -220, "HSE06": -232}, "η": {"r²SCAN": 0.62, "LAK": 0.62, "HSE06": 0.61}}, {"nucleus": "¹¹⁵In of atom 2", "is": "a metal with a share of the trapped electrons", "neighbours": "O at 2.07, 2.30 and 2.56 Å; H at 2.07 Å; nearest metal In at 2.84 Å", "from_the_defect_Å": 1.93, "in_the_perfect_film": "O at 2.03, 2.11, 2.16, 2.22 and 2.27 Å; nearest metal Ga at 3.00 Å", "moved_from_there_Å": 2.7, "s_electrons_gained_in_r²SCAN": 0.22, "in_the_perfect_film_in_r²SCAN": {"C_Q_MHz": -238, "η": 0.29}, "C_Q_MHz": {"r²SCAN": -477, "LAK": -487, "HSE06": -505}, "η": {"r²SCAN": 0.17, "LAK": 0.16, "HSE06": 0.17}}, {"nucleus": "¹¹⁵In of atom 18", "is": "a metal with a share of the trapped electrons", "neighbours": "O at 2.07, 2.19, 2.19, 2.23 and 2.41 Å; nearest metal In at 2.84 Å", "from_the_defect_Å": 3.82, "in_the_perfect_film": "O at 2.04, 2.08, 2.11, 2.12 and 2.25 Å; nearest metal Ga at 2.98 Å", "moved_from_there_Å": 0.21, "s_electrons_gained_in_r²SCAN": 0.05, "in_the_perfect_film_in_r²SCAN": {"C_Q_MHz": 214, "η": 0.73}, "C_Q_MHz": {"r²SCAN": -127, "LAK": -140, "HSE06": -135}, "η": {"r²SCAN": 0.37, "LAK": 0.32, "HSE06": 0.35}}], "other_atoms_within_4_Å": {"columns": "the atom (and its neighbours), its distance from the defect in Å, C_Q in MHz in the perfect film in r²SCAN, the same here in r²SCAN, LAK and HSE06, and η here in r²SCAN", "rows": ["In 5 (5 O, was 6 O) 2.58 -106 158 156 164 0.08", "O 119 (In2GaZn) 2.62 2.99 2.87 2.76 2.96 0.87", "O 156 (InGa2) 2.68 4.79 4.98 4.62 5.20 0.66", "O 140 (In3Zn, was In2Zn2) 2.83 -2.62 3.84 3.63 4.00 0.44", "O 87 (In2Zn, was In2Zn2) 2.93 3.43 4.58 4.23 4.82 0.59", "O 86 (In2Ga) 3.09 4.77 4.91 4.56 5.14 0.55", "O 107 (In2Zn) 3.15 5.64 4.08 3.77 4.28 0.47", "Ga 42 (4 O) 3.16 -19.2 -7.4 -7.4 -7.9 0.53", "O 159 (In2Ga2) 3.30 3.53 3.22 2.99 3.43 0.76", "Ga 45 (4 O) 3.34 21.0 21.7 21.6 22.6 0.56", "O 155 (InGaZn) 3.46 4.36 4.30 4.04 4.42 0.07", "Zn 70 (4 O) 3.47 24.9 25.2 25.6 25.7 0.31", "Zn 48 (3 O, was 4 O) 3.58 23.6 49.9 50.6 50.7 0.63", "O 164 (In2Zn) 3.65 3.60 4.17 3.77 4.42 0.37", "Ga 31 (4 O) 3.68 18.4 16.6 16.7 -17.4 1.00", "O 132 (Ga2Zn) 3.70 5.52 5.65 5.25 5.86 0.46", "O 129 (InGaZn) 3.77 5.43 4.98 4.67 5.13 0.09", "O 89 (InGaZn, was In2GaZn) 3.98 2.10 2.60 2.53 2.69 0.75"]}, "run_times": ["r²SCAN ground state, with core levels and field gradients, in VASP, 2 runs (168 atoms): 670 to 761 s each on 16 vCPUs (AMD EPYC, Intel Xeon).", "LAK ground state, with core levels and field gradients, in VASP (168 atoms): 814 s on 16 vCPUs (AMD EPYC).", "HSE06 ground state, with core levels and field gradients, in VASP (168 atoms): 3,769 s on 16 vCPUs (AMD EPYC)."]}